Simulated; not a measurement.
{"formula": "ScNb2Al", "space_group": "P4/mmm", "property": "Bader charges", "method": {"name": "r²SCAN, with Bader's analysis of the density", "program": "our DFT code", "known_error": "In our tests on over 100 crystals, our DFT code's and VASP's mean charges of an element differed by 0.01 e in the median, and by about 0.3 e at most, in perchlorates, where our DFT code's match a calculation with all the electrons."}, "notes": ["A Bader charge is not an oxidation state: in a salt it's usually smaller, and in an alloy it also counts how the atoms share the space.", "Our own script averages the atoms' charges, and gives any maximum of the density on a bond between two like atoms of a non-metal or metalloid to those atoms.", "Electrons between the atoms, as in an electride, count as an atom's unless the density has a maximum there."], "structure": {"cell": {"a": 4.009, "c": 4.579}, "sites": [["Sc", "1a", 0, 0, 0], ["Nb", "2e", 0, 0.5, 0.5], ["Al", "1c", 0.5, 0.5, 0]], "relaxed_in": "r²SCAN", "starting_structure": "a calculated one from the Alexandria database"}, "values": {"mean_charges_e": {"Sc": 1.35, "Nb": -0.29, "Al": -0.77}, "mean_basin_volumes_Å3": {"Sc": 11.1, "Nb": 21.1, "Al": 20.2}}, "ground_state": {"method": "r²SCAN", "program": "our DFT code", "energy_above_hull_meV_per_atom": 112, "magnetic_order": "none"}, "run_times": {"this_property": ["Our DFT code, r²SCAN single point with Bader charges (4 atoms, 2,880 k-points): 14 s on 4 vCPUs (AMD EPYC)."]}}